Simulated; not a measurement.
{"formula": "ScMnRhPt", "space_group": "F-43m", "property": "relaxed structure and formation energy", "method": {"name": "r²SCAN", "program": "our DFT code", "known_error": "On magnetic metals in our tests, it missed measured formation enthalpies by 0.08 eV per atom and volumes by 2% on average. Its competing phases and elements may have used any of our builds. Put on one zero, their energies agreed within 0.13 meV per atom in nine of ten, but about one magnetic run in fifty ended in another state."}, "notes": ["A learned potential took the relaxation's first steps, and DFT finished it. No distortion of lower symmetry was looked for, except any that an order of spins or orbitals brings, so the crystal may be unstable against one.", "The values with spin–orbit coupling rest on a further run, with no atom moved and the spins started along c. All the others leave it out. In our tests on six compounds, our DFT code and VASP differed by 0.01 eV per atom on average in the coupling's effect on the formation energy.", "The hull is built from a list of measured and predicted phases of these elements, in the same method. Most of those were relaxed by a learned potential and then loosely by DFT, which in a few left the potential's cell as it was.", "In our tests the cohesive energies of 22 transition metals missed by 0.4 eV per atom on average, and a compound carries its elements' errors in proportion.", "The states at the Fermi level are averaged over about 0.1 eV.", "Our list of phases has no other structure of this formula, so none was compared.", "r²SCAN can give a metal moments that are too large, or that the real one lacks, and can choose the wrong order."], "structure": {"cell": {"a": 6.319}, "sites": [["Sc", "4a", 0, 0, 0], ["Mn", "4b", 0.5, 0.5, 0.5], ["Rh", "4c", 0.25, 0.25, 0.25], ["Pt", "4d", 0.75, 0.75, 0.75]], "relaxed_in": "r²SCAN", "before_relaxation": {"source": "a calculated one from the Alexandria database", "space_group": "F-43m", "cell": {"a": 6.346}, "sites": [["Sc", "4a", 0, 0, 0], ["Mn", "4b", 0.5, 0.5, 0.5], ["Rh", "4c", 0.25, 0.25, 0.25], ["Pt", "4d", 0.75, 0.75, 0.75]]}}, "values": {"formation_energy_eV_per_atom": -0.914, "energy_above_hull_meV_per_atom": 14, "cohesive_energy_eV_per_atom": 5.51, "band_gap_eV": 0.0, "states_at_fermi_level_per_eV_per_atom": 0.35, "unenhanced_sommerfeld_coefficient_mJ_per_K2_per_mol_of_atoms": 0.83, "density_g_per_cm3": 10.47, "volume_Å3_per_atom": 15.77, "magnetic_order": "ferromagnetic", "kind_of_order_is_decided_in_this_method": true, "net_moment_μB_per_formula_unit": 4.89, "formation_energy_with_spin_orbit_eV_per_atom": -0.902, "band_gap_with_spin_orbit_eV": 0.0, "states_at_fermi_level_with_spin_orbit_per_eV_per_atom": 0.32, "dimensions_of_bonding": 3, "is_polar": false, "nearest_neighbours_Å": {"Mn–Rh": 2.74, "Sc–Pt": 2.74, "Sc–Rh": 2.74}, "neighbours": {"Sc": "4 Rh at 2.74 Å, 4 Pt at 2.74 Å and 6 Mn at 3.16 Å", "Mn": "4 Rh at 2.74 Å, 4 Pt at 2.74 Å and 6 Sc at 3.16 Å", "Rh": "4 Sc at 2.74 Å, 4 Mn at 2.74 Å and 6 Pt at 3.16 Å", "Pt": "4 Sc at 2.74 Å, 4 Mn at 2.74 Å and 6 Rh at 3.16 Å"}, "lowest_mixture_of_other_formulas": [{"formula": "Sc2MnRh3", "space_group": "P-3m1", "share_of_atoms": 0.5, "formation_energy_eV_per_atom": -0.905, "structure_is_by_analogy": true}, {"formula": "ScMnPt2", "space_group": "P4/mmm", "share_of_atoms": 0.333, "formation_energy_eV_per_atom": -1.048, "structure_is_from": "OQMD"}, {"formula": "MnPt", "space_group": "P4/mmm", "share_of_atoms": 0.167, "formation_energy_eV_per_atom": -0.76, "structure_is_from": "the Materials Project"}], "energy_above_that_mixture_meV_per_atom": 14}, "notes_on_the_results": {"notes": ["The formation energy is relative to hcp Sc (ferromagnetic in r²SCAN, unlike the real metal; the moments lower that metal by about 40 meV per Sc atom), antiferromagnetic δ-Mn (lower in r²SCAN than its usual form), fcc Rh and fcc Pt."]}, "run_times": {"relaxation_and_ground_state": ["The learned potential PET-OMat, first guess at the structure, which DFT may not use (4 atoms): 10 s on 4 vCPUs (AMD EPYC).", "Our DFT code, r²SCAN single point, 9 runs (spin-polarised): from 7 s (4 atoms, 5×5×5 k-mesh) to 40 s (8 atoms, 640 k-points) on 4 vCPUs (AMD EPYC), summing to 2.9 min.", "Our DFT code, r²SCAN single point, 2 runs (16 atoms, 256 k-points, spin-polarised, light settings): 14 to 18 s each on 16 vCPUs (AMD EPYC).", "Our DFT code, r²SCAN relaxation (4 atoms, 9×9×9 k-mesh, spin-polarised, 4 steps): 16 s on 4 vCPUs (AMD EPYC).", "Our DFT code, r²SCAN relaxation, 5 runs (spin-polarised): from 13 s (8 atoms, 294 k-points, 2 steps) to 19 s (8 atoms, 294 k-points, 7 steps) on 16 vCPUs (AMD EPYC), summing to 80 s.", "Our DFT code, r²SCAN single point with band energies (4 atoms, 15×15×15 k-mesh, bands at 132 k-points, spin-polarised): 26 s on 4 vCPUs (AMD EPYC).", "Our DFT code, r²SCAN single point with density of states (4 atoms, 13×13×13 k-mesh, spin-polarised): 17 s on 4 vCPUs (AMD EPYC).", "Our DFT code, r²SCAN+SOC single point with density of states (4 atoms, 13×13×13 k-mesh): 30 s on 16 vCPUs (AMD EPYC).", "Together these used 54 vCPU-minutes."]}}